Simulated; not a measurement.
{"formula": "Sr4Ta2O9", "space_group": "P-3c1", "property": "lattice thermal conductivity", "of": {"temperature_K": 300}, "method": {"name": "the phonons' Boltzmann equation with three-phonon, four-phonon and isotope scattering, and wave-like tunnelling between branches, on forces from r²SCAN", "program": "The DFT code, phono3py 4.13 and FourPhonon 1.3, with our own scripts for the force constants", "known_error": "In our test of r²SCAN near 300 K on 44 crystals that are bonded in three dimensions, it lay typically 13% above single crystals' measured values and 50% above polycrystals', and one in ten was off by a factor of 2."}, "notes": ["The crystal is taken as perfectly ordered, and any mixing of its elements on one kind of site, as in a solid solution, would usually lower the conductivity, and greatly if their masses differ widely.", "The conductivity is a mean over directions, for the perfect lattice as it is at 0 K, whether or not that survives to this temperature.", "The force constants were fitted to the forces in 48 randomly displaced supercells, with Born charges found by perturbation theory with r²SCAN.", "The strongest bonds set the cubic forces' share, which says little of a loosely held atom.", "The carriers' medians are weighted by the heat that each mode carries, and that of the free path needn't be the product of the other two. These medians follow whichever modes still carry the heat, so more scattering can raise them.", "Branches are counted from the lowest at each wavevector.", "The phonons' mesh has 147 wavevectors, and a listed mode's share of the heat is that of all its equivalent wavevectors together. The modes nearest Γ also stand for the longer waves that the mesh misses, so their shares, and those of the lowest frequencies, depend on the mesh.", "Tunnelling between branches is in the conductivity, and is left out of the shares of the heat and of the medians.", "An element's sites are numbered in the order in which the structure lists them.", "Wavevectors q are in the reciprocal axes of the conventional cell.", "The values leave out spin–orbit coupling.", "The remaining notes are on the crystal's structure and ground state.", "In a wide-gap oxide of Ti, V, Nb, Ta, Mo or W, the gap in r²SCAN is typically 0 to 15% below the measured edge of absorption, by our tests."], "caution": "Some of these results are doubtful; see the notes after them.", "values": {"conductivity_W_per_m_K": 1.8, "conductivity_by_axis_W_per_m_K": {"a": 1.7, "b": 1.7, "c": 2.1}, "isotopically_pure_conductivity_W_per_m_K": 1.8, "conductivity_in_100_nm_grains_W_per_m_K": 1.6, "conductivity_by_axis_within_one_100_nm_grain_W_per_m_K": {"a": 1.5, "b": 1.5, "c": 1.7}, "frequency_below_which_heat_is_carried_in_100_nm_grains_cm-1": {"50%": 51, "90%": 222}, "percent_of_heat_by_the_lowest_three_branches_in_100_nm_grains": 45, "lattice_thermal_diffusivity_mm2_per_s": 0.84, "isochoric_heat_capacity_MJ_per_m3_K": 2.19, "heat_carriers": {"median_free_path_nm": 10, "median_speed_km_per_s": 2.3, "median_lifetime_ps": 5.5, "percent_of_heat_capacity_that_carries_half_the_heat": 1.1}, "frequency_below_which_heat_is_carried_cm-1": {"50%": 46, "90%": 174}, "percent_of_heat_by_frequency_cm-1": {"0 to 50": 56, "50 to 100": 23, "100 to 150": 8, "150 to 200": 4, "200 to 250": 1, "250 to 300": 0, "300 to 350": 1, "350 to 400": 1, "400 to 450": 1, "over 450": 5}, "percent_of_heat_by_branch": {"1": 21, "2": 25, "3": 5, "4": 9, "5": 9, "6": 3, "7 to 90": 28}, "modes_that_carry_the_most_heat": [{"branch": 2, "at": "q = (1/7, 0, 0)", "equivalent_wavevectors": 6, "frequency_cm-1": 24, "speed_km_per_s": 2.6, "lifetime_ps": 24, "percent_of_heat": 8.2}, {"branch": 2, "at": "q = (1/7, 0, 1/3)", "equivalent_wavevectors": 6, "frequency_cm-1": 33, "speed_km_per_s": 2.9, "lifetime_ps": 19, "percent_of_heat": 6.5}, {"branch": 1, "at": "q = (0, 1/7, 1/3)", "equivalent_wavevectors": 6, "frequency_cm-1": 32, "speed_km_per_s": 2.6, "lifetime_ps": 19, "percent_of_heat": 5.3}, {"branch": 5, "at": "q = (0, 0, 1/3)", "equivalent_wavevectors": 2, "frequency_cm-1": 35, "speed_km_per_s": 4.5, "lifetime_ps": 15, "percent_of_heat": 4.6}, {"branch": 1, "at": "q = (1/7, 0, 0)", "equivalent_wavevectors": 6, "frequency_cm-1": 21, "speed_km_per_s": 2.1, "lifetime_ps": 17, "percent_of_heat": 4.2}, {"branch": 4, "at": "q = (0, 1/7, 1/3)", "equivalent_wavevectors": 6, "frequency_cm-1": 50, "speed_km_per_s": 2.3, "lifetime_ps": 14, "percent_of_heat": 2.3}, {"branch": 1, "at": "q = (1/7, 1/7, 1/3)", "equivalent_wavevectors": 12, "frequency_cm-1": 41, "speed_km_per_s": 2.3, "lifetime_ps": 6.3, "percent_of_heat": 2.3}, {"branch": 1, "at": "q = (1/7, 0, 1/3)", "equivalent_wavevectors": 6, "frequency_cm-1": 27, "speed_km_per_s": 2.2, "lifetime_ps": 11, "percent_of_heat": 2.1}], "heat_capacity_weighted_anharmonic_linewidth_percent_of_frequency": 3.8, "cubic_forces_at_classical_thermal_displacements_percent_of_harmonic": 16, "four_phonon_percent_of_heat_carrying_phonons_scattering": 6, "tunnelling_percent_of_conductivity": 24}, "structure": {"cell": {"a": 5.905, "c": 15.168}, "sites": [["Sr", "4d", "1/3", "2/3", 0.0286], ["Sr", "4d", "1/3", "2/3", 0.3008], ["Ta", "4c", 0, 0, 0.1487], ["O", "6f", 0.2478, 0, 0.25], ["O", "12g", 0.0437, 0.3103, 0.9079]], "relaxed_in": "r²SCAN", "starting_structure": "a calculated one from the Materials Project"}, "ground_state": {"method": "r²SCAN", "program": "dft", "energy_above_hull_meV_per_atom": 42, "magnetic_order": "none"}, "notes_on_the_results": {"notes": ["The conductivity would be 6% higher without four-phonon scattering, and 1% lower in the relaxation-time approximation.", "Our own correction for the longest sound waves, which phono3py's mesh samples poorly, gives 12% of the conductivity.", "The grains' walls are taken to scatter every phonon. The conductivity in grains includes 0.44 W/(m K) of tunnelling, which was calculated again with the walls' scattering added to the modes' widths. The values by axis within one grain include tunnelling.", "Tunnelling isn't calculated again for the mean values without four-phonon scattering and with one isotope of each element, but is held at 0.44 W/(m K).", "By the fitted force constants, the lowest optical mode at Γ is 52 cm⁻¹, moving the atoms mostly perpendicular to c, with 46% of its kinetic energy on Ta, 36% on Sr (33% on Sr2) and 18% on O; and the lowest mode of the waves that double the cell, at M, is 17 cm⁻¹, with 43% of its kinetic energy on Ta, 36% on O (19% on O2 and 18% on O1) and 20% on Sr (11% on Sr2). Under 40 cm⁻¹ the fit can be off by tens of cm⁻¹, and can hide a weak instability. A mode can be low because its atoms are heavy, so these shares needn't show which atom is held most loosely.", "In its harmonic spectrum, by frozen waves, a mode at Γ or on the zone's boundary is too soft, beside the calculation's noise, to be sure of its frequency or that it's real.", "The remaining notes are on the crystal's structure and ground state.", "The crystal lies 42 meV per atom above another structure of this formula, one from Alexandria in space group P2_1/c."]}, "run_times": {"this_property": ["Drawing of randomly displaced supercells: 3 s on 4 vCPUs (AMD EPYC).", "r²SCAN single point, 52 runs: from 11 s (90 atoms, 3 k-points) to 53 s (150 atoms, 6 k-points) on 16 vCPUs, summing to 20 min.", "r²SCAN DFPT permittivity and Born charges with their ground state (30 atoms, 36 k-points, further k-points of its own for the field's response): 13 s on 16 vCPUs (AMD EPYC).", "phono3py and FourPhonon, phonon Boltzmann transport with three-phonon scattering and randomly sampled four-phonon processes, after a fit of force constants to given forces (30 atoms, 147 three-phonon q-points): 5.0 min on 16 vCPUs (AMD EPYC).", "Together these used 6.8 vCPU-hours."]}}